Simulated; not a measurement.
{"formula": "LaZnAl", "space_group": "Ima2", "property": "electric field gradients and quadrupole couplings", "method": {"name": "r²SCAN", "program": "dft", "known_error": "In our tests on 74 crystals, 83 quadrupole couplings of various elements lay typically 10% from the measured ones, and within 25% four times in five, though small ones can be far off."}, "notes": ["The gradients are for atoms at rest. Vzz is the tensor's principal value of largest size. A coupling is the size of eQVzz/h, for the isotope's tabulated quadrupole moment Q (Stone, IAEA, INDC(NDS)-0833, 2021)."], "caution": "Some of these results are doubtful; see the notes after them.", "values": {"sites": {"La": {"Vzz_1e21_V_per_m2": 10.8, "asymmetry": 0.38, "isotope": "139La", "quadrupole_coupling_size_MHz": 53.6, "highest_NQR_line_MHz": 11.3}, "Zn": {"Vzz_1e21_V_per_m2": 2.24, "asymmetry": 0.62, "isotope": "67Zn", "quadrupole_coupling_size_MHz": 6.61, "highest_NQR_line_MHz": 1.86}, "Al": {"Vzz_1e21_V_per_m2": -0.7, "asymmetry": 0.38, "Vzz_axis": "along b", "isotope": "27Al", "quadrupole_coupling_size_MHz": 2.5, "highest_NQR_line_MHz": 0.729}}}, "structure": {"cell": {"a": 4.711, "b": 7.584, "c": 7.746}, "sites": [["La", "4b", 0.25, 0.2074, 0], ["Zn", "4b", 0.25, 0.5848, 0.1827], ["Al", "4b", 0.25, 0.5902, 0.8068]], "relaxed_in": "r²SCAN", "starting_structure": "a calculated one from the Alexandria database"}, "ground_state": {"method": "r²SCAN", "program": "dft", "energy_above_hull_meV_per_atom": 8, "magnetic_order": "none"}, "notes_on_the_results": {"notes": ["By Löwdin's projections, Al's p orbital along the axis of Vzz holds 0.90 electrons, and the two across it 0.83 each on average. These counts move charge from anions to cations, so they compare only between sites with like neighbours, and to about 0.03 electron. In our tests an imbalance of under 0.2 electron followed the gradient poorly.", "At La and Zn, a coarser mesh of k-points may change the gradient by up to a quarter, or by 0.04 × 10²¹ V/m² where it is small.", "The remaining notes are on the crystal's structure and ground state.", "Another structure of this formula, one from the Materials Project in space group C2/m, lies 5 meV per atom below the crystal."]}, "run_times": {"this_property": ["r²SCAN single point with electric field gradients (6 atoms, 2,916 k-points): 48 s on 16 vCPUs (Intel Xeon).", "r²SCAN single point with electric field gradients (6 atoms, 1,296 k-points): 53 s on 4 vCPUs (Intel Xeon).", "r²SCAN single point (6 atoms, 768 k-points): 65 s on 4 vCPUs (Intel Xeon).", "Together these used 21 vCPU-minutes."]}}